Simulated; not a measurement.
{"formula": "La8FeIn2", "space_group": "C2/m", "property": "magnetic ordering temperature, exchange couplings and magnons", "method": {"name": "r²SCAN linear response, with a classical Monte Carlo", "program": "The DFT code and UppASD 6.0.2"}, "notes": ["The spins are turned slightly, with all the electrons free to relax, and the energy is mapped on E = −Σ J e·e over pairs of unit vectors, so a positive J favours parallel spins.", "The response is on a k-mesh of 160 points, with 232 empty bands and a smearing of 0.1 eV.", "The Curie–Weiss temperature is much rougher than an ordering temperature, and can have the wrong sign where couplings compete.", "A coupling's neighbours are the number of such pairs that an atom of its first site has, on average.", "The remaining notes are on the crystal's structure and ground state.", "r²SCAN puts the magnetic metals Cr, Fe and Co too low in energy beside many of their compounds, so one that has been made can seem unstable, most of all where that element is among its competing phases.", "r²SCAN can give a metal moments that are too large, or that the real one lacks, and can choose the wrong order."], "caution": "Some of these results are doubtful; see the notes after them.", "values": {"neel_temperature_K": 47, "mean_field_temperature_K": 113, "curie_weiss_temperature_K": -41, "model_keeps_the_order": true, "magnon_bandwidth_meV": 78, "fastest_magnon_speed_km_per_s": 37, "slowest_magnon_speed_km_per_s": 22, "mean_spins_with_what_they_induce_μB": {"Fe": 1.07}, "chief_couplings": [{"pair": "Fe–Fe", "distance_Å": 5.67, "neighbours": 2, "spins": "opposed", "J_meV": -9.4}, {"pair": "Fe–Fe", "distance_Å": 6.97, "neighbours": 2, "spins": "opposed", "J_meV": -4.3}, {"pair": "Fe–Fe", "distance_Å": 8.99, "neighbours": 4, "spins": "parallel", "J_meV": 0.6}, {"pair": "Fe–Fe", "distance_Å": 9.84, "neighbours": 2, "spins": "parallel", "J_meV": 3.8}, {"pair": "Fe–Fe", "distance_Å": 9.84, "neighbours": 2, "spins": "opposed", "J_meV": 1.6}, {"pair": "Fe–Fe", "distance_Å": 9.87, "neighbours": 4, "spins": "half opposed", "J_meV": 3.0}, {"pair": "Fe–Fe", "distance_Å": 13.95, "neighbours": 2, "spins": "parallel", "J_meV": -1.0}]}, "structure": {"cell": {"a": 18.845, "b": 5.673, "c": 6.974, "beta": 111.43}, "sites": [["La", "4i", 0.0882, 0, 0.7896], ["La", "4i", 0.1461, 0, 0.3732], ["La", "4i", 0.2879, 0, 0.8189], ["La", "4i", 0.4985, 0, 0.7792], ["Fe", "2a", 0, 0, 0], ["In", "4i", 0.3256, 0, 0.3353]], "relaxed_in": "r²SCAN", "starting_structure": "a calculated one from the Alexandria database"}, "ground_state": {"method": "r²SCAN", "program": "dft", "energy_above_hull_meV_per_atom": 62, "magnetic_order": "antiferromagnetic"}, "notes_on_the_results": {"notes": ["With all its spins parallel, the crystal lies 6.3 meV per spin above this order in r²SCAN, which is far less than in the model. So its spins don't follow the model, and none of these values can be relied on.", "In this calculation it is a metal.", "All of one atom's couplings add up to: Fe +32.9 meV. In such a sum each counts as positive where it favours this order. The model fades them out between 7 and 14 Å, and each sum is of the faded ones, though the chief couplings are given whole. Pairs that the crystal's symmetry relates have different couplings in this order, which no Heisenberg model on a rigid lattice would give. The couplings are therefore averaged for all but the magnons, and then add up to: Fe +29.1 meV. In the model, parallel spins lie 20 meV per spin above this order, with the structure held.", "This order isn't quite stable in the model, but cooling it in UppASD finds nothing that is lower by a thousandth of its energy.", "In one direction its order has next to no stiffness, since its layers or chains are hardly coupled or since couplings cancel, and a lone layer or chain of such spins never quite orders. So the Monte Carlo's figure is only an estimate: the temperature at which the order spreads across the finite sample that was simulated, or across one of its layers. Whether and where the real crystal orders would depend on its anisotropy and on quantum fluctuations, which are left out.", "The magnons are from linear spin-wave theory without anisotropy. The higher magnons would be broadened by the electrons' spin flips. The model holds these small moments at a fixed size, so its magnons may be far off.", "Moments this small change their size as they turn, which the model leaves out, so the temperatures may be wrong by a factor of two or more."]}, "run_times": {"this_property": ["r²SCAN single point (22 atoms, 3×3×3 k-mesh, spin-polarised, light settings): 16 s on 16 vCPUs (AMD EPYC).", "r²SCAN single point with exchange couplings (22 atoms, 160 k-points, spin-polarised): 33 min on 32 vCPUs (AMD EPYC).", "UppASD, classical Heisenberg Monte Carlo temperature scan with the model's ground state and spin waves (2 spins and 40 couplings per cell, supercells of some thousands of spins): 75 s on 16 vCPUs (AMD EPYC).", "Together these used 18 vCPU-hours."]}}